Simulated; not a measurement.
{"material": "amorphous SiO₂/largely crystalline HfO₂ with an oxide layer of 50% Hg and 50% Zr", "family": "dipole layers between amorphous silica and largely crystalline hafnia", "design": {"dopant": "Zr", "codopant": "Hg", "share": 50}, "added_cations_1e14_per_cm2": {"Hg": 3.63, "Zr": 3.63}, "method": "Learned potentials made this structure. NEP89 quenched the two films, and PET-MAD relaxed them, and then, with every mass set to 25 u, melted the middle of the stack at 5000 K, held it at 3200 K for 4.5 ps, cooled it to 1400 K in 9 ps and then to 100 K, and relaxed it. r²SCAN at 500 eV (PAW, Γ point, dipole correction) then relaxed it for up to 12 steps, towards 0.12 eV/Å. Atoms tagged 0 stayed where the potentials put them, and those tagged 2 moved as one body. The undoped stacks' and crystalline oxides' values were calculated beforehand in the DFT code, with the same PAW files. A threshold shift is the vacuum step of a blank, which is the same stack with a layer of HfO₂, less this stack's.", "check_against_measurements": "This method missed its check: for six elements, differences between mean shifts were 0.32 V off, where 0.25 was allowed and predicting no change gives 0.44. That supports a large change's direction, and not its size. The other quantities are unchecked. No measured shift was compared for Hg. No measured shift was compared for Zr.", "limits": "There is no silicon channel, gate metal or fixed charge, and the layer was put at the interface by hand. The potentials have no explicit long-range electrostatics. PET-MAD's energies favour large dipoles more than r²SCAN's do, so it probably exaggerates differences between layers. The slab's free faces can set its gap. The melt's height is fixed by an assumed volume for each oxide, which the added thickness mostly repeats.", "note": "This is one small glass. Its step scatters from glass to glass by 0.6 to 1.2 V, depending on the layer, so only the mean of many is a prediction. A state's shares are as the DFT code divides it among the atoms, and another division would give other shares.", "zero_of_the_shifts": "The blank only adds HfO₂ to HfO₂, which should shift nothing, yet its vacuum step lies 0.26 ± 0.05 V from that of the stack with no layer, for an unknown cause. So the zero of these shifts is unsure by about that much, and those from the blank were mostly more negative than the measured ones.", "left_out_of_the_mean_because": "the gap was under 0.2 eV", "r2SCAN": {"vacuum_step_hafnia_less_silica_eV": 2.258, "slab_gap_eV": 0.08, "highest_filled_state_shares": {"Si": 0.0, "O": 0.95, "Hf": 0.05, "Zr": 0.0, "Hg": 0.0}, "lowest_empty_state_shares": {"Si": 0.03, "O": 0.48, "Hf": 0.01, "Zr": 0.01, "Hg": 0.46}, "threshold_shift_V": -2.654, "largest_force_left_eV_per_angstrom": 1.846, "dopants": {"Hg": {"effective_coordination_number": 2.54, "oxygen_bond_angstrom": 2.117, "share_of_its_oxygens_on_Si": 0.5, "share_of_its_oxygens_on_Hf": 0.38}, "Zr": {"effective_coordination_number": 5.74, "oxygen_bond_angstrom": 2.119, "share_of_its_oxygens_on_Si": 0.3, "share_of_its_oxygens_on_Hf": 0.78}}, "Si_O_Si_bridges": 41, "oxygens_on_one_Si": 14, "O_O_bonds": 0}, "structure_from_the_learned_potentials": {"cell_angstrom": [10.5, 10.5, 30.0], "elements": "Si O O Si Si Si Si O O Si Si O Si O O O O O O Si O O Si O O O O Si O Si O Si O O O O O O Si O O O Si O Si O Si Si O Si O Si Si O O Si O O O O O O O Si O Si O O O O O O O O O O Hf O O O O O O Hf Hf O Hf Hf Hf Hf O Hf O O Hf Hf Hf O O O O O O Hf Hf O O O O O O O Hf O O Hf O O O O O Hf O Hf O O O O O O O Hf O Hf O Hf Hf O O O Hf O Hf Hf O Zr Hg O O O Hg O O Hg O Zr O O O O Hg Zr O Zr", "tags": "11100111110010101000110110011010100010101011100001110010100110110111010111121121121111111211121121112122112111212211122121112212122112112111221111111111111111111111", "positions_angstrom": [[8.324, 1.094, 16.034], [4.791, 4.802, 10.743], [10.469, 9.823, 12.32], [3.596, 3.694, 6.613], [5.059, 10.08, 8.433], [9.07, 4.242, 11.69], [2.031, 6.158, 12.534], [9.154, 10.399, 15.396], [8.675, 1.23, 17.619], [0.636, 8.764, 13.365], [6.963, 6.134, 8.201], [6.933, 4.547, 8.491], [9.424, 9.881, 11.081], [4.485, 0.013, 5.223], [6.719, 0.93, 15.885], [4.47, 0.942, 7.737], [3.338, 1.154, 13.18], [0.477, 1.61, 7.88], [4.698, 9.013, 7.285], [1.615, 8.083, 7.072], [3.943, 3.793, 13.069], [10.004, 6.163, 9.346], [4.222, 6.594, 6.566], [10.3, 3.625, 10.903], [7.79, 3.565, 10.891], [10.227, 4.294, 7.222], [6.672, 10.283, 8.6], [3.309, 10.251, 14.162], [2.742, 3.649, 17.679], [5.058, 1.201, 6.22], [9.166, 3.928, 13.258], [3.952, 9.093, 5.822], [10.076, 0.035, 9.738], [4.401, 7.62, 5.286], [2.312, 8.982, 5.863], [0.42, 6.954, 7.0], [3.584, 0.321, 15.644], [8.428, 6.353, 7.498], [4.359, 3.538, 9.739], [5.656, 6.439, 7.309], [8.064, 0.137, 11.496], [4.059, 3.789, 8.161], [2.741, 2.741, 13.414], [3.12, 2.8, 10.48], [7.171, 3.228, 9.427], [4.502, 2.638, 5.769], [7.608, 0.792, 7.701], [0.862, 3.185, 7.697], [8.03, 2.126, 8.572], [8.84, 6.814, 10.294], [10.225, 8.131, 14.523], [1.462, 3.671, 10.811], [9.959, 5.845, 7.739], [2.048, 3.235, 6.597], [9.104, 8.33, 10.701], [10.395, 0.1, 8.134], [7.301, 6.863, 9.622], [1.39, 3.783, 9.124], [3.802, 5.15, 5.965], [4.331, 9.71, 9.809], [4.417, 9.294, 13.544], [8.996, 0.065, 7.272], [1.644, 5.348, 13.846], [4.599, 5.109, 12.345], [0.916, 9.347, 7.873], [9.247, 3.869, 14.892], [5.697, 2.588, 9.763], [5.827, 5.571, 13.335], [6.688, 1.162, 6.385], [1.868, 5.221, 11.22], [2.917, 7.122, 7.481], [8.834, 5.855, 11.587], [3.672, 10.361, 20.808], [0.982, 0.568, 20.528], [9.193, 7.543, 21.083], [6.756, 0.205, 24.777], [8.667, 8.557, 15.863], [6.397, 3.578, 20.007], [8.686, 5.982, 23.137], [10.392, 5.801, 19.747], [4.17, 4.892, 15.851], [9.95, 3.941, 22.396], [4.482, 1.724, 17.668], [7.537, 5.636, 17.504], [2.027, 4.894, 15.762], [4.908, 8.498, 15.972], [2.862, 9.144, 19.536], [5.098, 6.737, 20.191], [0.214, 2.329, 21.46], [5.284, 5.782, 23.647], [3.677, 7.524, 18.605], [5.68, 2.108, 21.614], [6.232, 6.382, 15.923], [3.597, 9.373, 23.605], [6.95, 9.683, 19.483], [10.376, 5.88, 21.807], [7.623, 7.56, 22.431], [4.06, 2.539, 20.417], [8.925, 4.268, 18.167], [2.433, 2.777, 15.017], [6.669, 4.783, 24.621], [5.038, 9.639, 18.686], [0.389, 7.483, 22.901], [5.516, 9.824, 23.587], [4.41, 6.754, 16.896], [6.395, 8.342, 20.855], [7.43, 2.648, 22.687], [6.121, 6.073, 21.83], [3.894, 5.072, 20.061], [0.945, 8.507, 19.954], [2.008, 2.445, 22.522], [2.716, 6.934, 15.76], [2.761, 0.517, 22.349], [6.082, 7.852, 23.757], [0.104, 4.174, 15.658], [9.624, 7.572, 19.018], [3.552, 7.671, 21.192], [6.402, 0.237, 21.97], [4.642, 4.069, 22.624], [7.666, 6.927, 19.055], [3.53, 6.513, 24.149], [2.97, 4.021, 21.544], [10.247, 9.1, 17.539], [7.799, 2.662, 18.857], [8.565, 9.239, 23.048], [9.909, 0.773, 22.492], [7.284, 9.298, 17.407], [8.921, 2.369, 24.726], [8.815, 2.356, 15.19], [1.857, 5.608, 22.114], [4.477, 1.259, 23.173], [0.508, 4.167, 18.471], [5.514, 5.717, 18.351], [8.199, 0.898, 23.607], [1.298, 7.594, 12.435], [10.249, 9.314, 21.725], [8.323, 4.024, 23.822], [0.718, 2.111, 17.724], [1.227, 5.677, 17.452], [1.321, 3.6, 20.22], [2.48, 7.64, 22.905], [1.475, 9.572, 22.653], [4.71, 3.628, 18.759], [2.613, 1.736, 16.971], [9.488, 2.205, 19.85], [0.049, 0.437, 18.714], [3.74, 0.563, 11.169], [2.125, 10.456, 18.065], [9.046, 9.69, 19.782], [3.668, 6.449, 12.554], [7.277, 1.424, 12.82], [7.329, 8.401, 14.375], [8.021, 4.797, 15.433], [6.189, 8.463, 11.389], [6.3, 2.76, 13.922], [6.029, 4.221, 15.141], [6.455, 3.64, 17.293], [1.823, 9.632, 14.102], [1.574, 2.847, 12.331], [9.083, 6.914, 17.016], [1.316, 8.136, 16.604], [5.622, 7.671, 14.141], [6.702, 1.137, 19.663], [5.368, 10.335, 16.858]]}, "structure_after_r2SCAN": {"cell_angstrom": [10.5, 10.5, 30.0], "elements": "Si O O Si Si Si Si O O Si Si O Si O O O O O O Si O O Si O O O O Si O Si O Si O O O O O O Si O O O Si O Si O Si Si O Si O Si Si O O Si O O O O O O O Si O Si O O O O O O O O O O Hf O O O O O O Hf Hf O Hf Hf Hf Hf O Hf O O Hf Hf Hf O O O O O O Hf Hf O O O O O O O Hf O O Hf O O O O O Hf O Hf O O O O O O O Hf O Hf O Hf Hf O O O Hf O Hf Hf O Zr Hg O O O Hg O O Hg O Zr O O O O Hg Zr O Zr", "tags": "11100111110010101000110110011010100010101011100001110010100110110111010111121121121111111211121121112122112111212211122121112212122112112111221111111111111111111111", "positions_angstrom": [[8.016, 0.906, 15.614], [4.687, 4.794, 10.651], [10.398, 9.929, 12.237], [3.596, 3.694, 6.613], [5.059, 10.08, 8.433], [8.811, 4.384, 11.659], [1.849, 6.197, 12.438], [8.562, 10.167, 14.746], [8.593, 1.023, 17.113], [0.51, 8.742, 13.18], [6.963, 6.134, 8.201], [6.933, 4.547, 8.491], [9.374, 9.935, 11.016], [4.485, 0.013, 5.223], [6.381, 0.992, 15.654], [4.47, 0.942, 7.737], [3.042, 1.057, 12.796], [0.477, 1.61, 7.88], [4.698, 9.013, 7.285], [1.615, 8.083, 7.072], [3.587, 3.759, 12.862], [9.949, 6.239, 9.345], [4.222, 6.594, 6.566], [9.978, 3.901, 10.68], [7.577, 3.599, 10.918], [10.227, 4.294, 7.222], [6.672, 10.283, 8.6], [3.193, 10.228, 13.785], [2.386, 3.523, 17.246], [5.058, 1.201, 6.22], [9.09, 3.997, 13.155], [3.952, 9.093, 5.822], [10.069, 0.098, 9.718], [4.401, 7.62, 5.286], [2.312, 8.982, 5.863], [0.42, 6.954, 7.0], [3.524, 0.315, 15.251], [8.428, 6.353, 7.498], [4.379, 3.496, 9.703], [5.656, 6.439, 7.309], [7.936, 0.163, 11.338], [4.059, 3.789, 8.161], [2.469, 2.592, 13.113], [3.19, 2.697, 10.415], [7.14, 3.22, 9.403], [4.502, 2.638, 5.769], [7.608, 0.792, 7.701], [0.862, 3.185, 7.697], [8.03, 2.126, 8.572], [8.727, 6.892, 10.236], [9.989, 8.033, 14.176], [1.08, 3.86, 10.742], [9.959, 5.845, 7.739], [2.048, 3.235, 6.597], [8.992, 8.412, 10.637], [10.395, 0.1, 8.134], [7.196, 6.962, 9.579], [1.39, 3.783, 9.124], [3.802, 5.15, 5.965], [4.483, 9.597, 9.875], [4.296, 9.201, 13.126], [8.996, 0.065, 7.272], [1.341, 5.364, 13.666], [4.393, 5.009, 12.245], [0.916, 9.347, 7.873], [9.021, 3.708, 14.76], [5.696, 2.533, 9.672], [5.642, 5.41, 13.18], [6.688, 1.162, 6.385], [1.742, 5.293, 11.087], [2.917, 7.122, 7.481], [8.593, 5.984, 11.556], [3.307, 10.152, 20.479], [0.651, 0.416, 20.189], [8.759, 7.336, 20.696], [6.291, -0.004, 24.42], [8.304, 8.321, 15.419], [6.009, 3.07, 19.71], [8.221, 5.772, 22.78], [9.984, 5.613, 19.39], [3.936, 4.86, 15.605], [9.485, 3.732, 22.039], [4.062, 1.511, 17.468], [7.285, 5.505, 17.278], [1.794, 4.795, 15.608], [4.569, 8.42, 15.634], [2.544, 8.984, 19.144], [4.574, 6.53, 19.95], [-0.244, 2.113, 21.1], [4.819, 5.572, 23.29], [3.07, 7.139, 18.35], [5.109, 1.924, 21.499], [6.024, 6.315, 15.675], [3.131, 9.164, 23.248], [6.711, 9.026, 18.918], [9.902, 5.668, 21.466], [7.158, 7.35, 22.074], [3.587, 2.301, 20.131], [8.519, 4.026, 17.898], [2.096, 2.649, 14.681], [6.203, 4.574, 24.264], [4.659, 9.001, 18.247], [-0.077, 7.273, 22.544], [5.051, 9.615, 23.23], [4.151, 6.71, 16.727], [5.926, 8.054, 20.519], [6.965, 2.439, 22.331], [5.687, 5.802, 21.488], [3.498, 4.816, 19.735], [0.584, 8.396, 19.485], [1.543, 2.236, 22.165], [2.493, 6.806, 15.55], [2.295, 0.307, 21.993], [5.617, 7.643, 23.4], [-0.148, 3.956, 15.574], [9.46, 7.416, 18.625], [3.082, 7.501, 20.876], [5.936, 0.028, 21.613], [4.177, 3.859, 22.267], [7.396, 7.136, 18.542], [3.064, 6.304, 23.792], [2.463, 3.812, 21.204], [9.842, 8.983, 17.022], [7.389, 2.23, 18.446], [8.1, 9.03, 22.692], [9.444, 0.564, 22.135], [6.937, 9.095, 16.772], [8.456, 2.16, 24.37], [8.583, 2.152, 14.726], [1.392, 5.398, 21.758], [4.011, 1.05, 22.817], [0.105, 4.008, 18.096], [5.297, 5.645, 18.156], [7.733, 0.688, 23.251], [1.177, 7.637, 12.173], [9.77, 9.11, 21.41], [7.857, 3.815, 23.465], [0.452, 1.908, 17.464], [0.877, 5.592, 17.183], [0.856, 3.39, 19.853], [2.014, 7.431, 22.548], [1.01, 9.362, 22.296], [4.346, 3.396, 18.542], [2.248, 1.59, 16.61], [9.012, 1.846, 19.512], [-0.278, 0.22, 18.373], [3.34, 0.678, 10.383], [1.832, 10.23, 17.628], [8.726, 9.448, 19.392], [3.523, 6.414, 12.492], [7.104, 1.478, 12.698], [6.95, 8.173, 13.663], [7.735, 4.552, 15.287], [6.256, 9.352, 11.788], [5.919, 2.785, 13.545], [5.738, 4.011, 15.068], [6.032, 3.478, 17.028], [1.753, 9.482, 13.936], [1.295, 2.821, 11.996], [8.816, 6.707, 16.602], [1.044, 8.048, 16.273], [5.206, 7.392, 14.01], [6.354, 0.525, 18.594], [5.071, 10.334, 16.684]]}, "run_times": ["melt and quench of 2 cells with the learned potential PET-MAD, 64 runs (164 atoms): 2,432 to 6,068 s each on 4 vCPUs (AMD EPYC, Intel Xeon).", "r²SCAN relaxation, 117 runs (164 atoms): 139 to 2,108 s each on 16 vCPUs (AMD EPYC, Intel Xeon).", "HSE06 single point, 2 runs (164 atoms): 415 to 482 s each on 16 vCPUs (AMD EPYC)."]}